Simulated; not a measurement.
{"formula": "Ti2TaGe2", "space_group": "P4/mbm", "property": "Bader charges", "method": {"name": "r²SCAN, with Bader's analysis of the density", "program": "our DFT code", "known_error": "In our tests on over 100 crystals, our DFT code's and VASP's mean charges of an element differed by 0.01 e in the median, and by about 0.3 e at most, in perchlorates, where our DFT code's match a calculation with all the electrons."}, "notes": ["A Bader charge is not an oxidation state: in a salt it's usually smaller, and in an alloy it also counts how the atoms share the space.", "Our own script averages the atoms' charges, and gives any maximum of the density on a bond between two like atoms of a non-metal or metalloid to those atoms.", "Electrons between the atoms, as in an electride, count as an atom's unless the density has a maximum there.", "The values leave out spin–orbit coupling."], "values": {"mean_charges_e": {"Ti": 1.24, "Ta": 0.31, "Ge": -1.39}, "mean_basin_volumes_Å3": {"Ti": 10.7, "Ta": 19.3, "Ge": 19.6}}, "structure": {"cell": {"a": 6.8, "c": 3.463}, "sites": [["Ti", "4g", 0.1705, 0.6705, 0], ["Ta", "2b", 0, 0, 0.5], ["Ge", "4h", 0.3688, 0.8688, 0.5]], "relaxed_in": "r²SCAN", "starting_structure": "a calculated one from the Open Quantum Materials Database"}, "ground_state": {"method": "r²SCAN", "program": "our DFT code", "energy_above_hull_meV_per_atom": 0, "magnetic_order": "none"}, "run_times": {"this_property": ["Our DFT code, r²SCAN single point with Bader charges (10 atoms, 500 k-points): 33 s on 4 vCPUs (AMD EPYC)."]}}